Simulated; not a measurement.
{"formula": "LuFe2O4", "space_group": "P1", "property": "electric field gradients and quadrupole couplings", "method": {"name": "r²SCAN+U (U = 2.5 eV on Fe)", "program": "dft", "known_error": "In our tests on 74 crystals, none a known magnet or with a U, 83 quadrupole couplings lay typically 10% from the measured ones, but small ones can be far off, and in four salts with nearly degenerate d orbitals Fe's Mössbauer splittings were mostly 1.6 to 3 times too large."}, "notes": ["The gradients are for atoms at rest. Vzz is the tensor's principal value of largest size. A coupling is the size of eQVzz/h, for the isotope's tabulated quadrupole moment Q (Stone, IAEA, INDC(NDS)-0833, 2021). A site's number counts its element's sites in the structure's order.", "Spin–orbit coupling is left out, which can move the gradients at and beside Lu. In our tests it moved some heavy elements' by next to nothing, and Bi's in Bi₂Se₃ by over half.", "The gradients are those of the magnetic state, whose order, uneven filling of the orbitals or slight distortion can give a site a gradient or an asymmetry that the structure's symmetry forbids. Where it makes a site's atoms differ, the largest is given. An NQR line leaves out the hyperfine field of that order, which would split it.", "The remaining notes are on the crystal's structure and ground state.", "In our tests on oxides, the gap in r²SCAN with a U missed measured ones by 0.5 eV on average, and was about as often too wide as too narrow.", "r²SCAN+U can choose the wrong magnetic order, or give one to a crystal that really has none.", "With a U, an order of the d orbitals can distort a crystal far more than it really does."], "caution": "Some of these results are doubtful; see the notes after them.", "values": {"sites": {"Lu1": {"Vzz_1e21_V_per_m2": 25.0, "asymmetry": 0.27, "isotope": "175Lu", "quadrupole_coupling_size_MHz": 2113, "highest_NQR_line_MHz": 449}, "Lu2": {"Vzz_1e21_V_per_m2": 25.5, "asymmetry": 0.16, "isotope": "175Lu", "quadrupole_coupling_size_MHz": 2151, "highest_NQR_line_MHz": 460}, "Lu3": {"Vzz_1e21_V_per_m2": 25.8, "asymmetry": 0.27, "isotope": "175Lu", "quadrupole_coupling_size_MHz": 2178, "highest_NQR_line_MHz": 463}, "Lu4": {"Vzz_1e21_V_per_m2": 24.9, "asymmetry": 0.26, "isotope": "175Lu", "quadrupole_coupling_size_MHz": 2097, "highest_NQR_line_MHz": 446}, "Lu5": {"Vzz_1e21_V_per_m2": 25.3, "asymmetry": 0.16, "isotope": "175Lu", "quadrupole_coupling_size_MHz": 2132, "highest_NQR_line_MHz": 456}, "Lu6": {"Vzz_1e21_V_per_m2": 25.8, "asymmetry": 0.25, "isotope": "175Lu", "quadrupole_coupling_size_MHz": 2174, "highest_NQR_line_MHz": 463}, "Fe1": {"Vzz_1e21_V_per_m2": 0.65, "asymmetry": 0.9}, "Fe2": {"Vzz_1e21_V_per_m2": 19.6, "asymmetry": 0.25}, "Fe3": {"Vzz_1e21_V_per_m2": -1.15, "asymmetry": 0.66}, "Fe4": {"Vzz_1e21_V_per_m2": 20.3, "asymmetry": 0.27}, "Fe5": {"Vzz_1e21_V_per_m2": 13.8, "asymmetry": 0.48}, "Fe6": {"Vzz_1e21_V_per_m2": -1.67, "asymmetry": 0.84}, "Fe7": {"Vzz_1e21_V_per_m2": 0.75, "asymmetry": 0.16}, "Fe8": {"Vzz_1e21_V_per_m2": 19.2, "asymmetry": 0.14}, "Fe9": {"Vzz_1e21_V_per_m2": -1.07, "asymmetry": 0.66}, "Fe10": {"Vzz_1e21_V_per_m2": 20.1, "asymmetry": 0.23}, "Fe11": {"Vzz_1e21_V_per_m2": 13.2, "asymmetry": 0.41}, "Fe12": {"Vzz_1e21_V_per_m2": 1.55, "asymmetry": 0.8}, "O1": {"Vzz_1e21_V_per_m2": 2.3, "asymmetry": 0.07, "Vzz_axis": "towards a neighbouring Fe", "isotope": "17O", "quadrupole_coupling_size_MHz": 1.42, "highest_NQR_line_MHz": 0.427}, "O2": {"Vzz_1e21_V_per_m2": -4.01, "asymmetry": 0.34, "Vzz_axis": "along c", "isotope": "17O", "quadrupole_coupling_size_MHz": 2.48, "highest_NQR_line_MHz": 0.729}, "O3": {"Vzz_1e21_V_per_m2": -2.42, "asymmetry": 0.53, "Vzz_axis": "at 88° to its shortest bond (to Fe)", "isotope": "17O", "quadrupole_coupling_size_MHz": 1.5, "highest_NQR_line_MHz": 0.428}, "O4": {"Vzz_1e21_V_per_m2": 1.86, "asymmetry": 0.52, "Vzz_axis": "towards a neighbouring Fe", "isotope": "17O", "quadrupole_coupling_size_MHz": 1.15, "highest_NQR_line_MHz": 0.33}, "O5": {"Vzz_1e21_V_per_m2": 2.29, "asymmetry": 0.29, "Vzz_axis": "towards a neighbouring Fe", "isotope": "17O", "quadrupole_coupling_size_MHz": 1.42, "highest_NQR_line_MHz": 0.419}, "O6": {"Vzz_1e21_V_per_m2": -4.28, "asymmetry": 0.38, "Vzz_axis": "at 87° to its shortest bond (to Fe)", "isotope": "17O", "quadrupole_coupling_size_MHz": 2.65, "highest_NQR_line_MHz": 0.773}, "O7": {"Vzz_1e21_V_per_m2": -2.6, "asymmetry": 0.55, "Vzz_axis": "towards a neighbouring Fe", "isotope": "17O", "quadrupole_coupling_size_MHz": 1.61, "highest_NQR_line_MHz": 0.46}, "O8": {"Vzz_1e21_V_per_m2": 1.85, "asymmetry": 0.46, "Vzz_axis": "towards a neighbouring Fe", "isotope": "17O", "quadrupole_coupling_size_MHz": 1.14, "highest_NQR_line_MHz": 0.331}, "O9": {"Vzz_1e21_V_per_m2": 1.68, "asymmetry": 0.21, "Vzz_axis": "towards a neighbouring Fe", "isotope": "17O", "quadrupole_coupling_size_MHz": 1.04, "highest_NQR_line_MHz": 0.309}, "O10": {"Vzz_1e21_V_per_m2": -4.0, "asymmetry": 0.47, "Vzz_axis": "at 89° to its shortest bond (to Fe)", "isotope": "17O", "quadrupole_coupling_size_MHz": 2.48, "highest_NQR_line_MHz": 0.714}, "O11": {"Vzz_1e21_V_per_m2": -2.49, "asymmetry": 0.53, "Vzz_axis": "towards a neighbouring Fe", "isotope": "17O", "quadrupole_coupling_size_MHz": 1.54, "highest_NQR_line_MHz": 0.44}, "O12": {"Vzz_1e21_V_per_m2": 2.2, "asymmetry": 0.23, "Vzz_axis": "towards a neighbouring Fe", "isotope": "17O", "quadrupole_coupling_size_MHz": 1.36, "highest_NQR_line_MHz": 0.404}, "O13": {"Vzz_1e21_V_per_m2": 2.3, "asymmetry": 0.07, "Vzz_axis": "towards a neighbouring Fe", "isotope": "17O", "quadrupole_coupling_size_MHz": 1.42, "highest_NQR_line_MHz": 0.426}, "O14": {"Vzz_1e21_V_per_m2": -3.91, "asymmetry": 0.38, "Vzz_axis": "along c", "isotope": "17O", "quadrupole_coupling_size_MHz": 2.42, "highest_NQR_line_MHz": 0.706}, "O15": {"Vzz_1e21_V_per_m2": -2.31, "asymmetry": 0.62, "Vzz_axis": "at 85° to its shortest bond (to Fe)", "isotope": "17O", "quadrupole_coupling_size_MHz": 1.43, "highest_NQR_line_MHz": 0.403}, "O16": {"Vzz_1e21_V_per_m2": 1.88, "asymmetry": 0.47, "Vzz_axis": "towards a neighbouring Fe", "isotope": "17O", "quadrupole_coupling_size_MHz": 1.16, "highest_NQR_line_MHz": 0.335}, "O17": {"Vzz_1e21_V_per_m2": 2.25, "asymmetry": 0.29, "Vzz_axis": "towards a neighbouring Fe", "isotope": "17O", "quadrupole_coupling_size_MHz": 1.39, "highest_NQR_line_MHz": 0.412}, "O18": {"Vzz_1e21_V_per_m2": -4.23, "asymmetry": 0.27, "Vzz_axis": "at 87° to its shortest bond (to Fe)", "isotope": "17O", "quadrupole_coupling_size_MHz": 2.62, "highest_NQR_line_MHz": 0.775}, "O19": {"Vzz_1e21_V_per_m2": -2.64, "asymmetry": 0.59, "Vzz_axis": "towards a neighbouring Fe", "isotope": "17O", "quadrupole_coupling_size_MHz": 1.63, "highest_NQR_line_MHz": 0.462}, "O20": {"Vzz_1e21_V_per_m2": 1.84, "asymmetry": 0.57, "Vzz_axis": "towards a neighbouring Fe", "isotope": "17O", "quadrupole_coupling_size_MHz": 1.14, "highest_NQR_line_MHz": 0.323}, "O21": {"Vzz_1e21_V_per_m2": 1.68, "asymmetry": 0.28, "Vzz_axis": "towards a neighbouring Fe", "isotope": "17O", "quadrupole_coupling_size_MHz": 1.04, "highest_NQR_line_MHz": 0.307}, "O22": {"Vzz_1e21_V_per_m2": -3.93, "asymmetry": 0.48, "Vzz_axis": "at 88° to its shortest bond (to Fe)", "isotope": "17O", "quadrupole_coupling_size_MHz": 2.43, "highest_NQR_line_MHz": 0.7}, "O23": {"Vzz_1e21_V_per_m2": -2.72, "asymmetry": 0.58, "Vzz_axis": "towards a neighbouring Fe", "isotope": "17O", "quadrupole_coupling_size_MHz": 1.69, "highest_NQR_line_MHz": 0.478}, "O24": {"Vzz_1e21_V_per_m2": 2.2, "asymmetry": 0.19, "Vzz_axis": "towards a neighbouring Fe", "isotope": "17O", "quadrupole_coupling_size_MHz": 1.36, "highest_NQR_line_MHz": 0.406}}}, "structure": {"cell": {"a": 5.938, "b": 5.94, "c": 17.034, "alpha": 92.83, "beta": 93.22, "gamma": 119.89}, "sites": [["Lu", "1a", 0, 0, 0], ["Lu", "1a", 0.1549, 0.8326, 0.4931], ["Lu", "1a", 0.3328, 0.6683, 0.9919], ["Lu", "1a", 0.4947, 0.4996, 0.5019], ["Lu", "1a", 0.662, 0.3351, 0.9952], ["Lu", "1a", 0.8269, 0.1671, 0.4913], ["Fe", "1a", 0.0536, 0.7228, 0.1743], ["Fe", "1a", 0.1136, 0.1131, 0.316], ["Fe", "1a", 0.2157, 0.558, 0.6732], ["Fe", "1a", 0.2724, 0.9417, 0.8173], ["Fe", "1a", 0.3874, 0.398, 0.172], ["Fe", "1a", 0.4375, 0.775, 0.317], ["Fe", "1a", 0.5481, 0.2208, 0.6733], ["Fe", "1a", 0.6109, 0.6142, 0.8157], ["Fe", "1a", 0.7217, 0.0589, 0.1734], ["Fe", "1a", 0.7643, 0.4401, 0.3166], ["Fe", "1a", 0.8843, 0.897, 0.6718], ["Fe", "1a", 0.9328, 0.271, 0.8169], ["O", "1a", 0.0206, 0.6807, 0.0584], ["O", "1a", 0.0366, 0.0371, 0.181], ["O", "1a", 0.1104, 0.7646, 0.2993], ["O", "1a", 0.1502, 0.1569, 0.4364], ["O", "1a", 0.1712, 0.519, 0.5579], ["O", "1a", 0.2419, 0.893, 0.6854], ["O", "1a", 0.2486, 0.5816, 0.7994], ["O", "1a", 0.3104, 0.9859, 0.9368], ["O", "1a", 0.3518, 0.3581, 0.0568], ["O", "1a", 0.3918, 0.7505, 0.1865], ["O", "1a", 0.4308, 0.4494, 0.2974], ["O", "1a", 0.4712, 0.8076, 0.4323], ["O", "1a", 0.5133, 0.1761, 0.558], ["O", "1a", 0.5295, 0.5339, 0.6791], ["O", "1a", 0.607, 0.2668, 0.8008], ["O", "1a", 0.6539, 0.6557, 0.9366], ["O", "1a", 0.6794, 0.0191, 0.0583], ["O", "1a", 0.7462, 0.3932, 0.1848], ["O", "1a", 0.7551, 0.0851, 0.3001], ["O", "1a", 0.7997, 0.4825, 0.4364], ["O", "1a", 0.849, 0.8588, 0.5567], ["O", "1a", 0.885, 0.2498, 0.6863], ["O", "1a", 0.9263, 0.9459, 0.7959], ["O", "1a", 0.9749, 0.3088, 0.9322]], "relaxed_in": "r²SCAN+U (U = 2.5 eV on Fe)", "starting_structure": "a calculated one from the Materials Project"}, "ground_state": {"method": "r²SCAN+U", "program": "dft", "energy_above_hull_meV_per_atom": 20, "magnetic_order": "ferrimagnetic"}, "notes_on_the_results": {"notes": ["By Löwdin's projections, O18's p orbital along the axis of Vzz holds 1.79 electrons, and the two across it 1.72 each on average; O2's p orbital along the axis of Vzz holds 1.79 electrons, and the two across it 1.72 each on average; O6's p orbital along the axis of Vzz holds 1.79 electrons, and the two across it 1.72 each on average. These counts move charge from anions to cations, so they compare only between sites with like neighbours, and to about 0.03 electron. In our tests an imbalance of under 0.2 electron followed the gradient poorly.", "Where the asymmetry is near 1, Vzz's sign and axis say little.", "The remaining notes are on the crystal's structure and ground state.", "The crystal's relaxation began in space group C2/m with 42 atoms in the primitive cell, and didn't keep that symmetry.", "The lowest calculated mixture of competing phases rests on the fitted energy of Fe, with which that metal's compounds are usually off by 0.1 eV for each of its atoms, and seldom by over 0.3. Alloys and other metal-rich compounds of Fe are left out in r²SCAN+U, and one of them might lower the mixture.", "Against the structure on which the magnetic orders were first compared, the lowest one's relaxation strains the crystal by up to 1.6% and shifts atoms by up to 0.16 Å.", "The electrons with a U may settle in several states, and this is the lowest that a search found in this cell."]}, "run_times": {"this_property": ["r²SCAN+U single point with electric field gradients (42 atoms, 112 k-points, spin-polarised): 26 min on 16 vCPUs (Intel Xeon).", "r²SCAN+U single point (42 atoms, 112 k-points, spin-polarised): 46 min on 16 vCPUs (Intel Xeon).", "Together these used 19 vCPU-hours."]}}